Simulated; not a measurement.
{"formula": "Sr3GeO", "space_group": "Imma", "property": "relaxed structure and formation energy", "method": {"name": "r²SCAN+rVV10", "program": "dft", "known_error": "On compounds with a large volume per atom in our tests, it missed measured formation enthalpies by 0.06 eV per atom and volumes by 1.7% on average. Its competing phases and elements may have used one too. Put on one zero, their energies agreed within 0.13 meV per atom in nine of ten, but about one magnetic run in fifty ended in another state."}, "notes": ["A learned potential took the relaxation's first steps, and DFT finished it. No distortion of lower symmetry was looked for, except any that an order of spins or orbitals brings, so the crystal may be unstable against one.", "The hull is built from a list of measured and predicted phases of these elements, in the same method. Most of those were relaxed by a learned potential and then loosely by DFT, which in a few left the potential's cell as it was.", "A label such as Sr1 counts that element's sites, in the structure's order."], "caution": "Some of these results are doubtful; see the notes after them.", "structure": {"cell": {"a": 7.086, "b": 10.046, "c": 7.129}, "sites": [["Sr", "4e", 0, 0.25, 0.061], ["Sr", "8g", 0.25, 0.5316, 0.25], ["Ge", "4e", 0, 0.25, 0.5044], ["O", "4a", 0, 0, 0]], "relaxed_in": "r²SCAN+rVV10", "before_relaxation": {"source": "a guess, made by putting other elements into another crystal's structure, and relaxing or resizing it with learned potentials", "space_group": "Imma", "cell": {"a": 7.122, "b": 10.089, "c": 7.168}, "sites": [["Sr", "4e", 0, 0.25, 0.0588], ["Sr", "8g", 0.25, 0.5308, 0.25], ["Ge", "4e", 0, 0.25, 0.5043], ["O", "4a", 0, 0, 0]]}}, "values": {"formation_energy_eV_per_atom": -1.637, "energy_above_hull_meV_per_atom": 0, "cohesive_energy_eV_per_atom": 4.18, "band_gap_eV": 0.4, "gap_is_direct": true, "least_direct_gap_eV": 0.4, "density_g_per_cm3": 4.6, "volume_Å3_per_atom": 25.37, "magnetic_order": "none", "dimensions_of_bonding": 3, "is_polar": false, "nearest_neighbours_Å": {"Sr–O": 2.53, "Sr–Ge": 3.16}, "neighbours": {"Sr1": "2 O at 2.55 Å (160° apart), 3 Ge (1 at 3.16 and 2 at 3.57 Å) and 8 Sr (4 at 3.59 and 4 at 3.60 Å) [1 more Ge at 3.97 Å]", "Sr2": "2 O at 2.53 Å (166° apart), 4 Ge (2 at 3.32 and 2 at 3.80 Å) and 8 Sr at 3.54 to 3.62 Å", "Ge": "11 Sr at 3.16 to 3.80 Å [1 more Sr at 3.97 Å]", "O": "6 Sr (4 at 2.53 and 2 at 2.55 Å) [OSr₆ octahedron]"}, "lowest_mixture_of_other_formulas": [{"formula": "Sr2Ge", "space_group": "Pnma", "share_of_atoms": 0.6, "formation_energy_eV_per_atom": -0.665, "structure_is_from": "the Materials Project"}, {"formula": "SrO", "space_group": "Fm-3m", "share_of_atoms": 0.4, "formation_energy_eV_per_atom": -3.043, "structure_is_from": "the Materials Project"}], "energy_above_that_mixture_meV_per_atom": -21}, "measured": ["Measured at an unlisted temperature, in space group Pnma: a = 7.133 Å, b = 10.097 Å and c = 7.145 Å (Velden and Jansen, Zeitschrift für anorganische und allgemeine Chemie 630, 234, 2004; COD 1535973). The relaxed volume is 1.4% smaller. The relaxed crystal is more symmetric than the measured one: its cell's shape differs by strains of up to 0.2%, and its atoms are displaced by up to 0.24 Å. The measured crystal has twice as many atoms in its primitive cell.", "Measured on Sr3GeO (Pnma): volume 25.73 Å³/atom (diffraction)."], "notes_on_the_results": {"notes": ["With a gap as narrow as this crystal's, r²SCAN+rVV10 can put the wrong valley lowest, as it does in Ge.", "The formation energy is relative to fcc Sr (ferromagnetic in r²SCAN+rVV10, unlike the real metal; the moments lower it by about 8 meV per atom), diamond Ge and O₂ molecules.", "Another structure of this formula, a measured one (COD 1535973) in space group Pnma, lies 1 meV per atom below the crystal, which counts as a tie, and has nearly the same volume.", "The relaxed crystal is itself among the listed phases, one built by analogy.", "No moments survive from a start with parallel spins.", "The band gap is direct, at Γ.", "In r²SCAN+rVV10, a gap as narrow as this crystal's is often half the real one, or less."]}, "run_times": {"relaxation_and_ground_state": ["The learned potential PET-MAD, first guess at the structure, which DFT may not use (10 atoms): 11 s on 4 vCPUs (Intel Xeon).", "r²SCAN+rVV10 single point, 2 runs (10 atoms): 11 s (144 k-points) and 12 s (48 k-points, spin-polarised) on 4 vCPUs (AMD EPYC).", "r²SCAN+rVV10 relaxation (10 atoms, 4×4×4 k-mesh, 5 steps): 10 s on 16 vCPUs (AMD EPYC).", "r²SCAN+rVV10 single point with band energies (10 atoms, 108 k-points, bands at 98 k-points): 9 s on 16 vCPUs (AMD EPYC).", "r²SCAN+rVV10 single point with band energies (10 atoms, 108 k-points, bands at 5 k-points): 10 s on 4 vCPUs (AMD EPYC).", "Together these used 8.0 vCPU-minutes."]}}